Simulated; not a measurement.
{"formula": "Rb2LiMnCl5", "space_group": "Cmc2_1", "property": "relaxed structure and formation energy", "method": {"name": "r²SCAN+U+rVV10 (U = 1.7 eV on Mn)", "program": "dft", "known_error": "On oxides and halides with a U in our tests, it missed measured formation enthalpies by 0.03 eV per atom and volumes by 2% on average. Its competing phases and elements may have used any of our builds. Put on one zero, their energies agreed within 0.13 meV per atom in nine of ten, but about one magnetic run in fifty ended in another state."}, "notes": ["A learned potential took the relaxation's first steps, and DFT finished it. No distortion of lower symmetry was looked for, except any that an order of spins or orbitals brings, so the crystal may be unstable against one.", "The hull is built from a list of measured and predicted phases of these elements, in the same method. Most of those were relaxed by a learned potential and then loosely by DFT, which in a few left the potential's cell as it was.", "The energies of the metals with a U, and of O₂, F₂ and Cl₂, each have a shift that is fitted to measured formation enthalpies.", "A label such as Rb1 counts that element's sites, in the structure's order.", "The formation energy is relative to bcc Rb, bcc Li, Mn's fitted energy and Cl₂'s fitted energy.", "Our list of phases has no other structure of this formula, so none was compared.", "Its gap is called direct or indirect in the zone of the magnetic cell, which is twice as large as the crystal's primitive cell and folds its bands.", "In our tests on five chlorides and bromides, the gap in r²SCAN with a U was up to 1.5 eV too narrow.", "r²SCAN+U+rVV10 can choose the wrong magnetic order, or give one to a crystal that really has none."], "structure": {"cell": {"a": 4.126, "b": 18.511, "c": 12.539}, "sites": [["Rb", "4a", 0, 0.124, 0], ["Rb", "4a", 0, 0.1206, 0.3783], ["Li", "4a", 0, 0.2304, 0.6724], ["Mn", "4a", 0, 0.4127, 0.2145], ["Cl", "4a", 0, 0.0392, 0.6373], ["Cl", "4a", 0, 0.3019, 0.322], ["Cl", "4a", 0, 0.3118, 0.0632], ["Cl", "4a", 0, 0.3511, 0.6867], ["Cl", "4a", 0, 0.4849, 0.3763]], "relaxed_in": "r²SCAN+U+rVV10 (U = 1.7 eV on Mn)", "before_relaxation": {"source": "a calculated one from the Alexandria database", "space_group": "Cmc2_1", "cell": {"a": 4.245, "b": 19.281, "c": 12.805}, "sites": [["Rb", "4a", 0, 0.1152, 0], ["Rb", "4a", 0, 0.1238, 0.3688], ["Li", "4a", 0, 0.2258, 0.6523], ["Mn", "4a", 0, 0.4106, 0.2192], ["Cl", "4a", 0, 0.0485, 0.6438], ["Cl", "4a", 0, 0.3087, 0.3255], ["Cl", "4a", 0, 0.3144, 0.0634], ["Cl", "4a", 0, 0.343, 0.6796], ["Cl", "4a", 0, 0.4885, 0.3684]]}}, "values": {"formation_energy_eV_per_atom": -1.98, "energy_above_hull_meV_per_atom": 57, "band_gap_eV": 4.53, "gap_is_direct": true, "least_direct_gap_eV": 4.53, "density_g_per_cm3": 2.84, "volume_Å3_per_atom": 26.6, "magnetic_order": "antiferromagnetic", "kind_of_order_is_decided_in_this_method": true, "net_moment_μB_per_formula_unit": 0.0, "dimensions_of_bonding": 3, "is_polar": true, "nearest_neighbours_Å": {"Li–Cl": 2.24, "Mn–Cl": 2.43, "Rb–Cl": 3.15}, "neighbours": {"Rb1 and Rb2": "8 Cl at 3.15 to 3.58 Å [more Cl from 4.23 Å]", "Li": "5 Cl (1 at 2.24, 2 at 2.60 and 2 at 2.85 Å) [distorted LiCl₅ square pyramid]", "Mn": "5 Cl at 2.43 to 2.66 Å [MnCl₅ trigonal bipyramid]", "Cl1": "2 Mn at 2.45 Å (115° apart) and 2 Rb at 3.48 and 3.58 Å", "Cl2 and Cl3": "1 Mn at 2.46 to 2.66 Å, 2 Li at 2.60 to 2.85 Å and 3 Rb at 3.33 to 3.57 Å", "Cl4": "1 Li at 2.24 Å and 4 Rb (2 at 3.15 and 2 at 3.21 Å)", "Cl5": "1 Mn at 2.43 Å and 4 Rb (2 at 3.25 and 2 at 3.27 Å)"}, "shortest_distances_of_other_pairs_Å": {"Li–Mn": 3.4}, "lowest_mixture_of_other_formulas": [{"formula": "Rb2MnCl4", "space_group": "I4/mmm", "share_of_atoms": 0.778, "formation_energy_eV_per_atom": -2.027, "structure_is_from": "the Materials Project"}, {"formula": "LiCl", "space_group": "Fm-3m", "share_of_atoms": 0.222, "formation_energy_eV_per_atom": -2.07, "structure_is_from": "the Materials Project"}], "energy_above_that_mixture_meV_per_atom": 57}, "notes_on_the_results": {"notes": ["Through its 5 Cl, Li shares edges with 2 Li and 2 Mn. Through its 5 Cl, Mn shares edges with 2 Li, and corners with 2 Mn (Mn–Cl–Mn 115°). That count leaves out Rb.", "Occupations of the d shells' natural orbitals, out of 1 for each spin, with U = 1.7 eV on Mn: Mn, majority 1.00 × 3, 0.99 × 2 and minority 0.10, 0.06, 0.05, 0.03 × 2."]}, "run_times": {"relaxation_and_ground_state": ["The learned potential PET-OMat, first guess at the structure, which DFT may not use (18 atoms): 12 s on 4 vCPUs (AMD EPYC).", "r²SCAN+U+rVV10 single point, 4 runs (18 atoms, spin-polarised): from 26 s (24 k-points, light settings) to 35 s (20 k-points) on 4 vCPUs (Intel Xeon), summing to 2.1 min.", "r²SCAN+U+rVV10 single point, 9 runs (spin-polarised): from 10 s (18 atoms, 20 k-points, light settings) to 44 s (36 atoms, 40 k-points) on 16 vCPUs, summing to 3.1 min.", "r²SCAN+U+rVV10 relaxation (18 atoms, 20 k-points, spin-polarised, 7 steps): 21 s on 16 vCPUs (AMD EPYC).", "r²SCAN+U+rVV10 single point with band energies, 3 runs (36 atoms, 40 k-points, spin-polarised): from 90 s (bands at 20 k-points) to 4.1 min (bands at 56 k-points) on 16 vCPUs, summing to 7.5 min.", "Together these used 3.1 vCPU-hours."]}}